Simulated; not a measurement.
{"formula": "RaAl2S4", "space_group": "Cccm", "property": "spin–orbit splittings at the band edges", "method": {"name": "r²SCAN with spin–orbit coupling", "program": "dft", "known_error": "In our tests on 11 semiconductors with no atom heavier than tellurium, r²SCAN's split-off energies were typically 5% under the measured ones (in Carrier and Wei, arXiv:cond-mat/0403409), while its gaps are usually too narrow, and its spin splittings have had only one test against measurement (Sakano et al., arXiv:1205.3005)."}, "notes": ["The bands, and so the gap, were made self-consistent with spin–orbit coupling, with no atom moved.", "The crystal has an inversion, which with time reversal keeps every level twofold, so no band's spins are split.", "The remaining notes are on the crystal's structure and ground state.", "Nearly all the compounds of Ra from which the hull is built are copies of like elements' compounds, so a missing competing phase is likelier than usual.", "The gap in r²SCAN+rVV10 is typically 20 to 30% too narrow, by our tests."], "values": {"r²SCAN_gap_without_the_coupling_eV": 4.28, "r²SCAN_gap_with_the_coupling_eV": 4.25, "valence_top_at": "Γ", "conduction_bottom_at": "Γ", "valence_spin_splitting_meV": 0, "valence_spin_splitting_coefficient_α_eV_Å": 0, "conduction_spin_splitting_meV": 0, "conduction_spin_splitting_coefficient_α_eV_Å": 0}, "structure": {"cell": {"a": 5.906, "b": 11.182, "c": 11.238}, "sites": [["Ra", "4a", 0, 0, 0.25], ["Al", "8l", 0.0006, 0.2573, 0], ["S", "8k", 0.25, 0.25, 0.1525], ["S", "8l", 0.2395, 0.9028, 0]], "relaxed_in": "r²SCAN+rVV10", "starting_structure": "a guess, made by putting other elements into another crystal's structure, with its cell estimated from like compounds, by learned potentials and a fit to DFT's volumes"}, "ground_state": {"method": "r²SCAN+rVV10", "program": "dft", "energy_above_hull_meV_per_atom": 0, "magnetic_order": "none"}, "notes_on_the_results": {"notes": ["Without the coupling, neither edge is a threefold level that lies clear of the other bands, so no split-off energy is given."]}, "run_times": {"this_property": ["r²SCAN single point, 2 runs (14 atoms): 6 s (24 k-points) and 31 s (120 k-points) on 4 vCPUs.", "r²SCAN single point with band energies (14 atoms, 24 k-points, bands at 50 k-points): 10 s on 16 vCPUs (Intel Xeon).", "r²SCAN single point with band energies, 2 runs (14 atoms, 24 k-points): 13 s (bands at 8 k-points) and 16 s (bands at 11 k-points) on 4 vCPUs (Intel Xeon).", "r²SCAN+SOC single point with band energies (14 atoms, 24 k-points, with a search for the band edges over many further k-points): 3.2 min on 16 vCPUs (Intel Xeon).", "Together these used 59 vCPU-minutes."]}}